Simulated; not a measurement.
{"molecule": "IrH2Cl2", "what": "The cross section and rate for the ionisation of dichlorodihydridoiridium by electrons, with its polarisability, in the gas", "formula": "H2Cl2Ir", "about": "Each species is calculated as one molecule in vacuum, in its lowest form found. Molecules are chosen to fill series, and some have never been made.", "series": ["The ions of MH2Cl2, in the gas", "The ions of IrCl2X2, in the gas", "The ions of IrHₙCl2, in the gas", "The ions of IrH₄₋ₙClₙ, in the gas", "The ions of IrH2Clₙ, in the gas"], "method": {"structure": "The lowest form found of the neutral, a doublet, from starts that the learned potential OrbMol-v2 proposed. It was relaxed in ωB97X-D3(BJ), in PySCF.", "cross_section": "The binary-encounter-Bethe (BEB) model of Kim and Rudd (Phys. Rev. A 50, 3954), a formula with no fitted constant, on the binding and kinetic energies of Hartree–Fock orbitals from PySCF 2.15.1. Those are in def2-TZVP. The level with the largest share (92%) of the orbital that ωB97X-D3(BJ)'s ion lacks is moved to ωB97M-V's vertical ionisation energy, as is any that lies above that, and the others keep Hartree–Fock's energies, which are often too deep. The rates depend strongly on those levels, so they're rougher than the peak. It's the total over all the ions that a collision gives, but leaves out excitation followed by autoionisation. Orbitals of like energies are listed together. Atoms beyond Ne have that basis uncontracted, and SBKJC core potentials, after Huo and Kim (Chem. Phys. Lett. 319, 576). Ionisation from those cores is left out.", "on_G₀W₀'s_levels": "The same sum, on ωB97X-D3(BJ)'s orbitals in that basis, with their binding energies from PySCF's G₀W₀ (density-fitted, by analytic continuation), and with no level moved. Each estimates a band of the photoelectron spectrum, without spin–orbit coupling, though beyond about 20 eV a real band often breaks up into satellites. Levels that DFT puts deeper than 40 eV only keep DFT's energies, and are marked so. A level's make-up is Löwdin's, in the free atoms' orbitals. Each spin has levels of its own, which only roughly stand for the ion's multiplets.", "dipole_and_polarisability": "ωB97M-V without its VV10 term, in PySCF, with all electrons in x2c-TZVPPall and diffuse functions. The polarisability is the electronic part alone, from the dipole in small static fields."}, "checks_against_measurements": ["On 1 measured peak cross section of a transition metal's compound, BEB on Hartree–Fock's levels is off by 0.30 Å² (2.0%), but that is too few to judge. BEB on G₀W₀'s levels is off by 9.7%.", "The rates, and the cross sections away from the peak, aren't checked.", "On 23 measured first photoelectron bands of transition metals' compounds (mostly closed shells), G₀W₀ is off by a mean of 0.25 eV (2.6%) and at most 0.7 eV, which passes the limit of 5% that was set beforehand. Their deeper levels aren't checked.", "On 16 measured polarisabilities (of hydrides, halides, three metallocenes and OsO4), ωB97M-V is off by a mean of 0.31 Å³ (3.6%), which passes the limit of 6% that was set beforehand, as do its trends. It had no case like this one, so this counts as unchecked."], "vertical_ionisation_energy_eV": {"ωB97M-V": 9.63, "PBE0-D3(BJ)": 9.39, "r²SCAN-D4": 9.15, "B2GP-PLYP-D3(BJ)": 9.38, "CCSD(T)": 9.51}, "Hartree–Fock_orbitals_[binding_eV,kinetic_eV,electrons]": [[10.7, 42.4, 1, "moved to the ionisation energy"], [11.0, 39.6, 1], [11.5, 37.2, 1], [12.2, 22.6, 1], [12.9, 24.5, 4], [13.1, 23.0, 1], [13.1, 26.2, 1], [13.3, 53.4, 1], [14.2, 54.7, 1], [15.4, 41.9, 1], [15.5, 37.6, 1], [15.7, 26.4, 1], [16.0, 33.1, 1], [16.0, 44.2, 2], [16.1, 22.6, 1], [16.3, 33.1, 1], [16.6, 49.3, 1], [29.0, 15.8, 2], [29.6, 15.2, 2], [68.1, 60.3, 3], [70.3, 60.0, 3], [116.7, 45.8, 2]], "BEB_cross_section_Å²": {"10 eV": 0.022, "12 eV": 0.212, "15 eV": 1.35, "20 eV": 4.21, "30 eV": 8.13, "50 eV": 11.3, "70 eV": 11.9, "100 eV": 11.6, "200 eV": 9.21, "500 eV": 5.41, "1000 eV": 3.28}, "its_peak": {"eV": 74, "Å²": 11.9}, "BEB_rate_coefficient_for_Maxwellian_electrons_m³_per_s": {"kT = 2 eV": {"value": 2e-16, "with_the_methods'_highest_and_lowest_ionisation_energies": [2e-16, 2.2e-16]}, "kT = 3 eV": {"value": 1.9e-15, "with_the_methods'_highest_and_lowest_ionisation_energies": [1.9e-15, 2e-15]}, "kT = 5 eV": {"value": 1.4e-14, "with_the_methods'_highest_and_lowest_ionisation_energies": [1.4e-14, 1.5e-14]}, "kT = 10 eV": {"value": 8e-14, "with_the_methods'_highest_and_lowest_ionisation_energies": [8e-14, 8.1e-14]}}, "on_G₀W₀'s_levels": {"G₀W₀_levels_[binding_eV,kinetic_eV,electrons,make-up]": [[9.3, 46.1, 1, "55% Cl 3p, 45% Ir 5d"], [9.6, 45.2, 1, "58% Cl 3p, 42% Ir 5d"], [10.0, 44.4, 1, "62% Cl 3p, 38% Ir 5d"], [10.9, 52.7, 1, "87% Ir 5d"], [11.4, 47.8, 1, "72% Ir 5d, 24% Cl 3p"], [11.5, 22.9, 1, "95% Cl 3p"], [12.0, 25.6, 1, "89% Cl 3p"], [12.0, 31.2, 1, "73% Cl 3p, 26% Ir 5d"], [12.2, 23.4, 1, "97% Cl 3p"], [12.4, 26.7, 3, "88% Cl 3p"], [13.4, 37.2, 2, "55% Ir 5d, 44% Cl 3p"], [13.7, 40.0, 1, "61% Ir 5d, 38% Cl 3p"], [14.3, 40.9, 2, "63% Ir 5d, 35% H 1s"], [14.9, 23.5, 2, "52% H 1s"], [14.9, 33.2, 2, "56% Cl 3p, 33% Ir 5d"], [24.7, 15.8, 3, "94% Cl 3s"], [25.2, 15.5, 1, "84% Cl 3s"], [61.4, 60.5, 6, "99% Ir 5p", "DFT's"], [104.6, 46.8, 2, "98% Ir 5s", "DFT's"]], "BEB_cross_section_Å²": {"10 eV": 0.0619, "12 eV": 0.509, "15 eV": 2.34, "20 eV": 5.87, "30 eV": 10.3, "50 eV": 13.6, "70 eV": 14.1, "100 eV": 13.6, "200 eV": 10.6, "500 eV": 6.18, "1000 eV": 3.73}, "its_peak": {"eV": 70, "Å²": 14.1}, "BEB_rate_coefficient_for_Maxwellian_electrons_m³_per_s": {"kT = 2 eV": 3.7e-16, "kT = 3 eV": 3.1e-15, "kT = 5 eV": 2e-14, "kT = 10 eV": 1e-13}, "agreement": "Its first level, at 9.32 eV, is 2% below ωB97M-V's vertical ionisation energy without its spin–orbit shift. Its peak is 18% above that on Hartree–Fock's levels, and its rate at kT = 3 eV is 61% above theirs."}, "in_ωB97M-V": {"dipole_moment_D": 0.19, "mean_polarisability_Å³": 10.8}, "atoms_in_ωB97X-D3(BJ)_Å": "Ir 0.000 0.000 0.000; H -0.688 1.280 -0.453; H -0.977 0.316 1.123; Cl 1.675 1.087 0.978; Cl -1.444 -1.312 -1.066", "run_times": ["ωB97X-D3(BJ) relaxations of a neutral species, with its vibrations, and its single points in four functionals and with spin–orbit coupling, and its ions at that structure, its Hartree–Fock orbitals and its dipole in small fields, in PySCF (5 atoms): 1,195 s on 4 vCPUs (AMD EPYC).", "ωB97X-D3(BJ) single points of a neutral and its cation, with the neutral's Hartree–Fock orbitals and G0W0 levels, in PySCF (5 atoms): 38 s on 4 vCPUs (AMD EPYC)."]}